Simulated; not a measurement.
{"formula": "CaRh2Sn4", "space_group": "Pnma", "property": "electric field gradients and quadrupole couplings", "method": {"name": "r²SCAN", "program": "dft", "known_error": "In our tests on 74 crystals, 83 quadrupole couplings of various elements lay typically 10% from the measured ones, and within 25% four times in five, though small ones can be far off."}, "notes": ["The gradients are for atoms at rest. Vzz is the tensor's principal value of largest size. A coupling is the size of eQVzz/h, for the isotope's tabulated quadrupole moment Q (Stone, IAEA, INDC(NDS)-0833, 2021). A site's number counts its element's sites in the structure's order.", "Spin–orbit coupling is left out, which can move the gradients at and beside Sn. In our tests it moved some heavy elements' by next to nothing, and Bi's in Bi₂Se₃ by over half."], "caution": "Some of these results are doubtful; see the notes after them.", "values": {"sites": {"Ca": {"Vzz_1e21_V_per_m2": 1.56, "asymmetry": 0.46, "Vzz_axis": "at 59° to its shortest bond (to Sn)", "isotope": "43Ca", "quadrupole_coupling_size_MHz": 1.54, "highest_NQR_line_MHz": 0.323}, "Rh1": {"Vzz_1e21_V_per_m2": null}, "Rh2": {"Vzz_1e21_V_per_m2": 0.86, "asymmetry": 0.1}, "Sn1": {"Vzz_1e21_V_per_m2": -7.73, "asymmetry": 0.43}, "Sn2": {"Vzz_1e21_V_per_m2": 12.8, "asymmetry": 0.01}, "Sn3": {"Vzz_1e21_V_per_m2": 5.33, "asymmetry": 0.45}, "Sn4": {"Vzz_1e21_V_per_m2": 12.7, "asymmetry": 0.11}}}, "structure": {"cell": {"a": 18.45, "b": 4.424, "c": 7.237}, "sites": [["Ca", "4c", 0.1432, 0.25, 0.0093], ["Rh", "4c", 0.214, 0.25, 0.5199], ["Rh", "4c", 0.4641, 0.25, 0.7548], ["Sn", "4c", 0.0675, 0.25, 0.479], ["Sn", "4c", 0.3062, 0.25, 0.2289], ["Sn", "4c", 0.3174, 0.25, 0.8064], ["Sn", "4c", 0.4672, 0.25, 0.3718]], "relaxed_in": "r²SCAN", "starting_structure": "a calculated one from the Alexandria database"}, "ground_state": {"method": "r²SCAN", "program": "dft", "energy_above_hull_meV_per_atom": 6, "magnetic_order": "none"}, "notes_on_the_results": {"notes": ["In 10²¹ V/m², Vzz comes out as −1.65 (asymmetry 0.81) at Rh1. That isn't given as a value, since it changes much with the k-points.", "At Rh2, Sn1, Sn2, Sn3 and Sn4, a coarser mesh of k-points may change the gradient by up to a quarter, or by 0.04 × 10²¹ V/m² where it is small.", "Where the asymmetry is near 1, Vzz's sign and axis say little."]}, "run_times": {"this_property": ["r²SCAN single point with electric field gradients, 2 runs (28 atoms): 44 s (100 k-points) and 47 s (160 k-points) on 16 vCPUs (Intel Xeon)."]}}